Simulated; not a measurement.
{"formula": "RbInO2", "space_group": "R-3m", "property": "refractive index and optical absorption", "method": {"name": "r²SCAN by independent particles, moved to HSE06's gap, without excitons, local fields, phonons or spin–orbit coupling", "program": "dft", "known_error": "In our tests on 54 crystals with direct gaps over 1.2 eV, it missed the refractive index measured below the gap by 3% on average, while Abbe numbers were about a quarter too high, and absorption near the edge was often only half the measured."}, "notes": ["The onsets share the error of HSE06's gap. In our tests on 31 oxides and halides of Zn, Cd, Ga, In, Ge, Sn or Sb, HSE06's gap was nearly always narrower than the measured one, by 0.55 eV on average.", "The remaining notes are on the crystal's structure and ground state.", "The gap in r²SCAN is typically 20 to 30% too narrow, by our tests."], "values": {"refractive_index_at_long_wavelengths": 1.9, "electronic_permittivity": 3.6, "refractive_index_at_589_nm": 1.94, "refractive_index_at_589_nm_by_polarisation": {"across c": 1.96, "along c": 1.89}, "birefringence_at_long_wavelengths": 0.069, "birefringence_at_589_nm": 0.075, "abbe_number": 30, "onset_of_direct_absorption_at_1_per_μm_eV": 3.91, "onset_above_band_gap_eV": 0.29, "onset_of_direct_absorption_at_10_per_μm_eV": 4.64, "direct_absorption_at_589_nm_per_μm": 0, "efficiency_of_an_ideal_solar_cell_0.5_μm_thick_by_direct_absorption_percent": 0.1}, "structure": {"cell": {"a": 3.346, "c": 19.199}, "sites": [["Rb", "3a", 0, 0, 0], ["In", "3b", 0, 0, 0.5], ["O", "6c", 0, 0, 0.225]], "relaxed_in": "r²SCAN", "starting_structure": "a calculated one, made by putting other elements into a structure from the Materials Project or the Crystallography Open Database and relaxing it with the learned potential PET-OMat"}, "ground_state": {"method": "r²SCAN", "program": "dft", "energy_above_hull_meV_per_atom": 0, "magnetic_order": "none"}, "notes_on_the_results": {"notes": ["Every transition is moved up by 0.85 eV, which makes the least direct gap 3.80 eV, as in HSE06. The band gap in HSE06 is 3.62 eV, and without phonons nothing is absorbed between the two.", "The transition across r²SCAN's least direct gap, at Γ, is forbidden or nearly so: its Kane energy 2|p|²/m is under 0.01 eV. The first transition at that point whose mean Kane energy is 1 eV or more lies 0.06 eV higher.", "Some polarisation reaches 1 per μm at 3.87 eV, and at 4.07 eV all of them do, a spread of 0.20 eV. By axis, it is first reached at 4.07 eV across c and 3.87 eV along c.", "Up to 11 eV, the mean ε₂, smoothed by 0.1 eV, has peaks of 3.2 at 7.9 eV, 4.1 at 9.0 eV and 2.7 at 10.3 eV."]}, "run_times": {"this_property": ["HSE06 single point with band energies (4 atoms, 196 k-points, bands at 2 k-points): 6 s on 16 vCPUs (Intel Xeon 6975P-C).", "r²SCAN single point with independent-particle optics (4 atoms, 338 k-points, 169-point k-mesh for the optics, 31 bands, k·p interpolation between the k-points): 13 s on 4 vCPUs (Intel Xeon).", "r²SCAN single point with independent-particle optics (4 atoms, 338 k-points, 1 k-point for the optics, 8 empty bands): 5 s on 4 vCPUs (Intel Xeon).", "Together these used 2.8 vCPU-minutes."]}}